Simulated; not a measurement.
{"material": "amorphous Ge₁₉In₁₆As₅Se₆₀", "nominal_atomic_percent": {"As": 5.0, "Ge": 19.0, "In": 16.0, "Se": 60.0}, "how_its_cells_were_made": "A learned potential (a NEP) cooled 6 melts of about 100 atoms (starting temperature 1200 K) at 0.7 K/ps, under 0.3 GPa, and another, PET-MAD, annealed them. VASP, in r²SCAN+rVV10 without spin, then relaxed each glass's atoms and volume at 0 K. The melts were cooled under a load, which was chosen to bring six trial glasses near their measured densities. So fast a quench leaves more disorder than a real glass has, and the composition may really crystallise or unmix.", "cell": "Number 6 of 6. One cell's values scatter about the glass's.", "atoms_in_the_cell": {"As": 5, "Ge": 19, "In": 17, "Se": 61}, "structure": {"method": "A learned potential's quench, last relaxed in r²SCAN+rVV10 by our DFT code.", "cubic_cell_side_angstrom": 14.3, "positions_angstrom": {"As": [[8.88, 0.54, 12.49], [0.0, 6.17, 5.2], [4.11, 11.67, 0.02], [8.63, 12.36, 2.74], [12.38, 2.43, 3.72]], "Ge": [[10.4, 14.23, 0.02], [10.89, 13.3, 7.98], [4.17, 0.26, 12.58], [9.28, 10.89, 0.87], [4.56, 0.79, 5.7], [10.44, 0.55, 10.63], [3.65, 2.86, 14.08], [12.21, 5.21, 14.23], [13.28, 13.03, 3.72], [10.75, 3.23, 0.14], [13.33, 11.07, 1.2], [13.63, 3.97, 6.29], [6.18, 6.93, 11.16], [13.66, 8.24, 1.84], [7.04, 4.33, 9.08], [5.69, 8.87, 4.43], [13.55, 1.33, 9.14], [8.29, 4.88, 2.34], [10.08, 7.18, 9.37]], "In": [[13.7, 9.81, 5.31], [1.99, 9.64, 11.43], [7.66, 6.16, 5.91], [2.59, 12.03, 3.65], [7.84, 8.14, 0.9], [4.82, 5.66, 2.25], [6.5, 0.17, 8.45], [1.27, 5.18, 0.91], [8.78, 10.24, 8.49], [6.46, 12.0, 5.36], [3.42, 2.78, 8.72], [3.88, 8.28, 8.06], [2.48, 2.84, 3.68], [13.98, 7.15, 12.44], [13.82, 7.62, 8.46], [14.2, 11.88, 9.93], [5.02, 11.07, 10.5]], "Se": [[2.7, 11.0, 9.31], [6.35, 3.81, 3.13], [9.31, 0.73, 8.49], [9.86, 3.09, 2.34], [6.93, 0.37, 5.7], [2.47, 13.06, 13.22], [10.07, 8.94, 1.89], [7.79, 9.75, 4.93], [11.3, 12.6, 10.24], [12.26, 1.39, 0.21], [2.47, 5.48, 3.32], [6.55, 2.26, 10.11], [9.0, 2.9, 12.83], [12.02, 11.03, 3.49], [1.39, 7.25, 10.52], [12.8, 0.16, 7.21], [0.8, 14.28, 10.28], [8.01, 5.69, 0.12], [12.05, 5.9, 9.38], [4.24, 9.73, 12.8], [9.11, 6.48, 3.81], [11.47, 0.19, 4.09], [8.47, 5.71, 10.58], [12.4, 7.48, 5.89], [4.14, 10.52, 5.38], [2.96, 2.22, 11.89], [1.22, 7.79, 0.21], [13.37, 10.18, 8.04], [0.1, 13.32, 1.69], [5.83, 13.45, 11.29], [7.98, 3.88, 7.01], [6.39, 8.94, 9.73], [11.95, 2.33, 10.58], [1.05, 8.71, 3.63], [10.21, 9.25, 10.46], [7.65, 10.22, 13.62], [5.4, 8.24, 2.09], [11.38, 3.44, 5.66], [2.64, 10.57, 1.54], [10.16, 11.63, 6.59], [3.98, 5.18, 14.03], [11.5, 7.18, 13.16], [1.74, 2.41, 1.16], [14.12, 4.47, 12.98], [13.08, 5.56, 2.14], [8.58, 0.1, 1.51], [9.23, 7.88, 7.26], [1.49, 6.63, 7.01], [3.86, 14.14, 7.72], [0.63, 12.42, 5.38], [5.19, 6.91, 5.64], [5.05, 5.59, 9.24], [6.65, 11.82, 8.19], [5.36, 1.27, 0.1], [3.65, 0.18, 3.6], [0.29, 2.1, 5.0], [11.19, 11.99, 14.04], [6.27, 12.2, 2.69], [14.02, 10.53, 12.19], [0.33, 3.38, 8.45], [4.14, 3.11, 5.72]]}}, "density": {"method": "The volume that VASP's r²SCAN+rVV10 gave after the learned potential's quench.", "known_error": "It was about 4% under the measured density in 32 chalcogenide glasses and films.", "g_per_cm3": 4.84}, "thermal_conductivity": {"method": "Calculated by the harmonic theory of Allen and Feldman, in r²SCAN+rVV10 without spin, by our plane-wave PAW DFT code. That relaxed the cell's atoms again at its volume, to 0.003 eV/Å, and found its force constants by perturbation theory, at 300 eV and Γ. They were interpolated to 4×4×4 wavevectors, with the long-ranged forces of the Born charges. A mode's diffusivity sums its couplings to the others by the heat flux, and we gave that sum's delta function a Gaussian's standard deviation of 0.39 meV, which is four spacings of the lower half of the modes. The modes have Bose–Einstein statistics, and the structure is frozen at every temperature. Anharmonicity, the long free paths of sound waves, any electrons' heat and a film's interfaces are left out.", "known_error": "It usually reads low, and it failed its check on changes. For about 35 chalcogenide glasses and films at room temperature, it gave a median of about 0.75 of the measured value, and 0.6 to 1.15 for eight in ten. Most bulk selenides read about 0.7, as did Ge₂Sb₂Te₅, the best-measured film, while one laboratory's films and two Te-rich glasses mostly read high. It followed the changes among bulk Ge–Ga–Se glasses, but among like tellurides it did worse than assuming none. Other temperatures are unchecked, and many such glasses soften or crystallise below 600 K.", "at_300_k_w_per_m_k": 0.176, "along_x_y_and_z_at_300_k_w_per_m_k": [0.149, 0.218, 0.16], "by_temperature_w_per_m_k": {"100 K": 0.157, "150 K": 0.168, "200 K": 0.172, "250 K": 0.174, "300 K": 0.176, "400 K": 0.177, "500 K": 0.178, "600 K": 0.178}}, "dielectric_response": {"method": "Perturbation theory in r²SCAN+rVV10 by our DFT code, on one shifted k-point, with the ions' part from the harmonic modes at Γ. One soft mode can dominate that part in a cell.", "known_error": "These weren't checked against measurements, and defect levels in a quenched cell's gap can inflate them. In 99 chalcogenide cells the electronic constant was a median 6% above that of a method in VASP, and the static one 9%.", "electronic_dielectric_constant": 7.95, "static_dielectric_constant": 16.7, "mean_born_charges_e": {"As": 1.52, "Ge": 2.36, "In": 2.94, "Se": -1.68}}, "run_times": ["r²SCAN+rVV10 relaxation, perturbation theory with a field and Allen–Feldman sums in our DFT code (102 atoms): 1,054 s on 16 vCPUs (AMD EPYC)."]}